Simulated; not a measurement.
{"property": "core-level binding energies and their shifts (XPS)", "surface": "bare Cu(111)", "species": "Si2H6 (disilane), adsorbed whole. 1 of its Si is bonded to 3 Cu of the surface; 1 of its Si is bonded to 2 Cu of the surface; 3 of its H are each bonded to 1 Cu of the surface.", "structure_from": "r²SCAN+rVV10 in our DFT code relaxed it, after a search with a learned potential. It's the lowest structure found in which the adsorbate stays whole, but the search also met a lower product of a reaction. In that functional it lies at -1.49 eV from the clean slab and the free adsorbate.", "series": ["Core levels after adsorption of the silanes on bare Cu(111), changing the number of Si", "Core levels after adsorption of Si2H6 on the close-packed faces of bare metals, changing the metal", "Core levels after adsorption of Si2H6 on the metals, nitrides and oxides that meet in selective deposition, changing the surface"], "slab": "The slab was cut from the bulk crystal, with 4 atomic layers. The lowest 2 are held at the bulk's places. Here its cell has 64 Cu, 2 Si and 6 H in all, on 0.88 nm², which makes 1.14 of the added species per nm².", "definition": "A binding energy is the energy that takes one electron out of that atom's core shell, with the other electrons relaxed and the nuclei held, as in the main line of an X-ray photoelectron spectrum (XPS). It counts from the Fermi level. For a shift from a gas, the clean face's work function is added. A shift is this line less the other, so that a positive one is a higher binding energy. Its initial-state part is the change in the depth of the shell's Kohn–Sham level without a hole, and its final-state part is the rest, which is negative where the hole is better screened. Satellites, multiplets and vibrations are left out.", "method": "Plane-wave PAW DFT in VASP 6.6.1, in r²SCAN, RPBE and PBEsol, all on that one structure, with a cutoff of 450 eV, real-space projectors, Gaussian smearing of 0.15 eV, a shifted 4×4 mesh, and the Coulomb kernel cut off across the vacuum. The PAW files are Cu, Si_GW and H. Each energy is the difference of two self-consistent total energies, with and without the hole (ΔSCF). The hole is spherical and has no spin, and the rest of the core is frozen. The runs have no spin. The electron goes to the Fermi level. Our own classical correction, for a charge and its mirror image with the calculated dipole, takes out the repulsion of the hole's periodic images. Charges are Bader's, from critic2, and count the hole's own. They're only a rough guide to a shift, since a hole makes its atom's basin swell, and the border between two atoms of one element moves easily. So a species' gain of Bader electrons overstates what the hole draws from the slab, most of all where its atom is bonded to the surface. A bond here is a distance within about 0.4 Å of the sum of two covalent radii.", "scale": "The calculation gives only differences, so each functional is made to match one measured line of each element, which no shift depends on: Si 2p3/2 at 107.1 eV in SiH4 gas (our estimate from the 107.3 eV that Ozaki et al., 2016 give for Si 2p, which we take for the doublet's centre); Cu 2p3/2 at 932.7 eV from the Fermi level in copper (as given by the X-Ray Data Booklet).", "known_errors": "Our lab check was on faces of metals, clean and with atoms or small molecules. r²SCAN missed 19 measured shifts of the substrate's own top atoms by 0.07 eV on average, or 20% of their mean size (RPBE by 0.06 eV and PBEsol by 0.06 eV), and by 0.1 at most, and had the right sign in 15 of the 15 of 0.2 eV or more. It missed 34 binding energies by 0.20 eV on average, or 0.05% (RPBE by 0.26 eV and PBEsol by 0.27 eV), and by 0.7 at most. In a change of those from one species or surface to another it missed by 0.29 eV, or 23% of the changes' mean size. That met our own marks. It had no case like this one, with such a species on this sort of substrate, so these values' errors may be larger. On the molecules by which we chose the PAW files, r²SCAN's shifts differed on average from those of all-electron PySCF, whose whole core relaxes, by 0.18 eV for Si (7%; 6 molecules; 0.11 eV in the final-state part alone) and 0.09 eV for Cu (16%; 3 molecules; 0.10 eV in the final-state part alone). In tests on Al, Cu or Ru, a line moved by 0.02 eV on average and 0.07 at most with the holes twice as far apart, at the same coverage (6 holes, in PBEsol); by 0.01 eV on average and 0.02 at most with a finer k-mesh (6 holes, in PBEsol); by 0.04 eV on average and 0.14 at most with a cutoff of 600 eV and exact projectors (6 holes, in r²SCAN). At the top of a tall species the holes' distance moved one by 0.11 eV. No thicker slab of a metal was tested. No shift of a surface species from a free molecule was checked against measurements, and such a one also has the error of the face's vacuum level. The lines are for this coverage, and include the field of the species in the other cells. In three PBEsol tests outside metals, a quarter of the coverage moved a line by 0.14 to 0.37 eV, or 14 to 27% of the species' change to the vacuum level. A line also depends on its structure: bonds 0.02 Å shorter moved one molecule's Hf 4f by 0.22 eV.", "doubts_on_the_structure": ["It counts as whole, but has 1 Si–Si bond stretched by over 18%, and so has gone part of the way to a reaction."], "substrate": {"about": "Its own lines are of a hole in a supercell of 64 atoms of the bulk crystal, at the slab's calculated lattice. The scales' crystals have lattices of their own, so even a pure metal's line can differ a little from the one that sets its scale.", "binding_energy_eV": {"Cu 2p3/2": {"r²SCAN": 932.8, "RPBE": 932.81, "PBEsol": 932.81}}, "clean_face's_work_function_eV": {"r²SCAN": 4.85, "RPBE": 4.61, "PBEsol": 4.92}, "work_function_with_the_species_in_r²SCAN_eV": 4.45}, "lines": [{"line": "Si 2p3/2", "atom": "Si1", "which_is": "Si in Si2H6, bonded to 3 H, and to 3 Cu of the surface", "atoms_like_it_with_itself": 1, "bond_lengths_ang": {"H": [1.49, 1.57, 1.61], "surface Cu": [2.3, 2.31, 2.42]}, "height_over_the_clean_face's_outermost_heavy_atom_ang": 1.9, "binding_energy_eV": {"r²SCAN": 100.02, "RPBE": 100.05, "PBEsol": 100.06}, "shifts": [{"from": "free Si2H6's Si bonded to 3 H and Si", "eV": {"r²SCAN": -1.71, "RPBE": -1.92, "PBEsol": -1.64}, "initial-state_part_in_r²SCAN_eV": 1.47, "final-state_part_in_r²SCAN_eV": -3.18}], "in_r²SCAN": {"bader_charge_without_and_with_the_hole_e": [1.74, 0.64], "species'_gain_of_bader_electrons_with_the_hole": 1.07, "correction_for_the_hole's_images_already_included_eV": 0.0}}, {"line": "Si 2p3/2", "atom": "Si2", "which_is": "Si in Si2H6, bonded to 3 H, and to 2 Cu of the surface", "atoms_like_it_with_itself": 1, "bond_lengths_ang": {"H": [1.49, 1.49, 1.62], "surface Cu": [2.33, 2.34]}, "height_over_the_clean_face's_outermost_heavy_atom_ang": 2.0, "binding_energy_eV": {"r²SCAN": 99.8, "RPBE": 99.84, "PBEsol": 99.84}, "shifts": [{"from": "free Si2H6's Si bonded to 3 H and Si", "eV": {"r²SCAN": -1.93, "RPBE": -2.13, "PBEsol": -1.85}, "initial-state_part_in_r²SCAN_eV": 1.11, "final-state_part_in_r²SCAN_eV": -3.04}], "in_r²SCAN": {"bader_charge_without_and_with_the_hole_e": [1.8, 0.81], "species'_gain_of_bader_electrons_with_the_hole": 1.05, "correction_for_the_hole's_images_already_included_eV": -0.01}}, {"line": "Cu 2p3/2", "atom": "Cu3", "which_is": "surface Cu bonded to 9 Cu, and to 2 Si of the species", "atoms_like_it_with_itself": 1, "bond_lengths_ang": {"Cu": "2.51 to 2.61", "species Si": [2.3, 2.34]}, "height_over_the_clean_face's_outermost_heavy_atom_ang": 0.1, "binding_energy_eV": {"r²SCAN": 933.5, "RPBE": 933.5, "PBEsol": 933.5}, "shifts": [{"from": "the substrate's own line", "eV": {"r²SCAN": 0.7, "RPBE": 0.69, "PBEsol": 0.69}, "initial-state_part_in_r²SCAN_eV": 0.98, "final-state_part_in_r²SCAN_eV": -0.28}], "in_r²SCAN": {"bader_charge_without_and_with_the_hole_e": [-0.19, 0.38], "correction_for_the_hole's_images_already_included_eV": 0.0}}, {"line": "Cu 2p3/2", "atom": "Cu4", "which_is": "surface Cu bonded to H and 9 Cu, and to Si of the species", "atoms_like_it_with_itself": 1, "bond_lengths_ang": {"H": [1.81], "Cu": "2.47 to 2.66", "species Si": [2.42]}, "height_over_the_clean_face's_outermost_heavy_atom_ang": 0.1, "binding_energy_eV": {"r²SCAN": 933.0, "RPBE": 933.0, "PBEsol": 933.02}, "shifts": [{"from": "the substrate's own line", "eV": {"r²SCAN": 0.2, "RPBE": 0.19, "PBEsol": 0.21}, "initial-state_part_in_r²SCAN_eV": 0.19, "final-state_part_in_r²SCAN_eV": 0.01}], "in_r²SCAN": {"bader_charge_without_and_with_the_hole_e": [0.05, 0.55], "correction_for_the_hole's_images_already_included_eV": 0.0}}, {"line": "Cu 2p3/2", "atom": "Cu5", "which_is": "surface Cu bonded to H and 9 Cu, and to Si of the species", "atoms_like_it_with_itself": 2, "bond_lengths_ang": {"H": [1.71], "Cu": "2.46 to 2.66", "species Si": [2.31]}, "height_over_the_clean_face's_outermost_heavy_atom_ang": 0.0, "binding_energy_eV": {"r²SCAN": 933.23, "RPBE": 933.23, "PBEsol": 933.25}, "shifts": [{"from": "the substrate's own line", "eV": {"r²SCAN": 0.43, "RPBE": 0.42, "PBEsol": 0.43}, "initial-state_part_in_r²SCAN_eV": 0.54, "final-state_part_in_r²SCAN_eV": -0.11}], "in_r²SCAN": {"bader_charge_without_and_with_the_hole_e": [0.01, 0.53], "range_of_the_like_atoms'_initial-state_shifts_from_this_one_eV": [0.0, 0.06], "correction_for_the_hole's_images_already_included_eV": 0.0}}], "agreement_of_the_functionals": {"shifts_whose_sign_they_agree_on": 5, "shifts_whose_sign_they_disagree_on": 0, "their_mean_span": "0.12 eV, or 12% of the shifts' mean size"}, "clean_face's_top_atoms'_binding_energies_in_r²SCAN_eV": ["Cu bonded to 9 Cu, 0.0 Å deep: 932.48", "Cu bonded to 12 Cu, 2.0 Å deep: 932.77"], "structure": {"about": "In Å, with z along the outward normal. The atoms with lines are numbered, and the rest of the species and the slab's nearest atoms follow.", "cell_ang": [[10.07, 0.0, 0.0], [-5.035, 8.721, 0.0], [0.0, 0.0, 20.0]], "atoms": ["Si1 0.00 0.00 0.00", "Si2 2.72 -0.63 0.17", "Cu3 1.37 -0.65 -1.74", "Cu4 0.08 1.62 -1.80", "Cu5 -1.24 -0.69 -1.83", "H 2.71 0.58 1.04", "H 2.60 -1.81 1.07", "H 4.31 -0.66 -0.19", "H -0.09 1.56 0.00", "H 0.17 -0.33 1.44", "H -1.53 -0.46 -0.17", "Cu 3.92 -0.64 -1.82", "Cu -3.69 -0.64 -1.92", "Cu 1.36 3.73 -1.89", "Cu -1.18 3.75 -1.90", "Cu -2.44 -2.85 -1.90", "Cu -1.16 -2.09 -3.91", "Cu -2.40 0.08 -3.92", "Cu 2.60 -2.83 -1.89", "Cu -1.14 2.25 -3.91", "Cu 0.08 -2.84 -1.90", "Cu 0.11 0.08 -3.84", "Cu 1.35 2.25 -3.90", "Cu 2.63 1.57 -1.90", "Cu -2.47 1.58 -1.93", "Cu 2.62 0.07 -3.88", "Cu 1.36 -2.08 -3.91", "Cu 0.11 5.87 -1.91", "Cu -4.94 1.58 -1.91", "Cu -3.67 -2.10 -3.92", "Cu 0.10 4.44 -3.92"]}, "run_times": ["the ground state of a slab in VASP, in PBEsol and then RPBE and then r²SCAN (72 atoms): 1,639 s on 16 vCPUs (AMD EPYC).", "a core hole of a slab in VASP, in PBEsol and then RPBE and then r²SCAN, 5 runs (72 atoms): 1,247 to 2,024 s each on 16 vCPUs (AMD EPYC)."]}